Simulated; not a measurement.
{"title": "First ligand exchange, on α-cristobalite SiO₂(101) with 4.9 single silanols per nm²: SiMe₃Cl binds at O–H and loses Me as CH₄", "sort": "first ligand exchange", "process": "Steps of this sort occur in an inhibitor's adsorption for area-selective deposition. These molecules and this surface are one of many combinations that were calculated for comparison, and need not be a working process.", "equation": "O–H* + SiMe₃Cl → O–SiMe₂Cl* + CH₄", "notation": "A star marks what is bound to the surface. Me is methyl.", "surface": "α-cristobalite SiO₂(101) with 4.9 single silanols per nm²", "molecules": ["SiMe₃Cl, chlorotrimethylsilane", "CH₄, methane"], "series": [{"series": "on several surfaces: SiMe₃Cl binds at X–H and loses Me as CH₄", "what_changes": "the surface", "here": "α-cristobalite SiO₂(101) with 4.9 single silanols per nm²"}, {"series": "on α-cristobalite SiO₂(101) with 4.9 single silanols per nm²: SiClL₃ binds at O–H and loses L as HL", "what_changes": "the ligand L", "here": "Me"}, {"series": "on α-cristobalite SiO₂(101) with 4.9 single silanols per nm²: a precursor of Si binds at O–H and loses Me as CH₄", "what_changes": "the rest of the precursor", "here": "SiMe₃Cl"}, {"series": "on α-cristobalite SiO₂(101) with 4.9 single silanols per nm²: SiMe₃Cl binds at O–H and loses L as HL", "what_changes": "which ligand L reacts", "here": "Me"}], "method": {"slab": "The slab was cut from the bulk crystal, with two sheets of tetrahedra. Its lowest layers are held at the bulk's places, and their cut bonds are capped with H. Its top was annealed with the learned potential PET-MAD-S 1.6, and r²SCAN+rVV10 then chose among several forms. The cell has r²SCAN+rVV10's own lattice constants. For this record DFT relaxed all but the 40 held atoms of the slab's 112 (Si₃₂H₁₆O₆₄), in a periodic cell of 12.86 by 12.86 Å at 99° (1.63 nm²) that is 27.5 Å high.", "dft": "Plane-wave PAW DFT in our DFT code, with a cutoff of 540 eV (around which the plane waves fade out), the Γ point alone, Gaussian smearing of 0.01 eV and a dipole correction. Each gas is one molecule in a box, at the same cutoff. Structures were converged on r²SCAN+rVV10's own forces, to 0.03 eV/Å unless a doubt says otherwise, by our optimiser, in which a learned potential only chooses the next point. Each energy is then a single point with a search for lower electronic states, magnetic ones included. The values in HSE06-D3(BJ), rev-vdW-DF2, RPBE and ωB97M-V are such single points on r²SCAN+rVV10's structures, and not those methods' own minima or saddles. RPBE has no dispersion term, so can put a state that dispersion binds, as it does a large adsorbed molecule, far too high.", "search": "Paths were searched with the potential PET-MAD (PET-MAD-S 1.6, learned from r²SCAN without spin), with D3(BJ) added. From 8 choices of reacting atoms it relaxed 224 poses with the bonds half made, tried to climb from 32 of them to saddles, and drove the bonds from 20 other starts, and found 36 paths, repeats included. The choices were of these sorts: at an OH bonded to one Si, with that group's own hydrogen; at an OH bonded to one Si, whose proton is passed on by an OH bonded to one Si. A second learned potential made 169 further searches for saddles and relaxed 200 poses of the adsorbed gas. 8 of the lowest paths were then tried in DFT. The record gives one that runs downhill from the gas if there is one, and otherwise the lowest, preferring those without side reactions. Each saddle has a negative curvature in DFT, and was followed down on both sides. A lower path, or another reaction altogether, may exist. Any barrier between the gas and the path's start wasn't searched for in DFT.", "clusters": "A value “on a cluster” is the slab's in ωB97M-V, plus the named method's less ωB97M-V's on C3H13ClOSi2, which is cut from each structure around the reacting atoms, with H on its 3 cut bonds. A gas is its own cluster. Those runs are our DFT code's, all-electron and scalar-relativistic, with the functionals in x2c-TZVPPall with added diffuse functions, and with no counterpoise correction. CCSD(T) is on restricted Hartree–Fock orbitals, with a frozen core and frozen natural orbitals, in x2c-TZVPPall, and MP2 adds the step to x2c-QZVPPall with diffuse functions, without extrapolating. Whatever the cluster leaves out, such as most of a molecule's binding by dispersion, stays the hybrid's. As a test of the cut, the change from r²SCAN+rVV10 to ωB97M-V in the barrier differs by 0.03 eV between cluster and slab, or 1% of that value.", "zero_point_terms": "They are harmonic, from the vibrations of 17 atoms at and around the reacting bonds, with all the others held. Each is for r²SCAN+rVV10's own states, and needn't suit a method whose value is between others.", "warnings": "The optimiser's points go through the program's interface for dynamics, which can warn of a trajectory's energy whenever the search jumps to an unrelated structure. A real change of electronic state at a given structure shows against its single point, and is then listed as a doubt."}, "known_errors": ["This sort of step missed our check against measurements. Against 4 measured apparent activation energies, of silanes with silica's OH and of water with Al–CH₃, with zero-point terms added, r²SCAN+rVV10 was off by 0.27 eV on average (31% of their mean size), and too low in 2. On the same structures the error was 0.26 eV (30%) in HSE06-D3(BJ), 0.28 eV (33%) in rev-vdW-DF2, 0.48 eV (56%) in RPBE. Of 5 differences over 0.3 eV between those cases, r²SCAN+rVV10 had the right sign in 3, and was off by 0.45 eV (55%) on average. One reference was measured in supercritical CO₂, and one is our slope through two measured rates. No barrier of a metal precursor, or on a nitride, was checked. As a rough test of energies, one molecule's ligand exchanges in r²SCAN+rVV10 released this share of a whole cycle's measured heat, which includes the film's condensation: 72% for Al₂O₃.", "In 97 random steps of this kind, searched with one potential, a second search with twice the tries found a path more than 0.1 eV lower, or one with no barrier, in 16, where barriers averaged 0.9 eV. Three slower ones hadn't ended, and neither search can find a mechanism that wasn't among its routes.", "On our structures, mostly of non-metals, VASP's single points repeated 133 of r²SCAN+rVV10's barriers to 0.008 eV on average (1% of their mean size), and 159 reaction energies to 0.012 eV (1%). A finer k-mesh moved such values by under 0.01 eV on average (under 1%), and by 0.17 eV at most.", "Energies are electronic ones, extrapolated to no smearing, with no zero-point, thermal or entropy terms and no spin–orbit coupling. They hold for this slab and coverage, and the slab's size wasn't varied for this case."], "doubts": ["Some of these results are doubtful; see the notes after them."], "reacting_bonds": {"site_and_mechanism": "at an OH bonded to one Si, with that group's own hydrogen", "bonds_to_form": ["H109–C114", "Si113–O105"], "bonds_to_break": ["O105–H109", "Si113–C114"]}, "outcome": "Two saddles were found on the path.", "values": [{"quantity": "barrier", "definition": "The energy of saddle 2 less that of the adsorbed complex. It's the path's largest rise from a minimum to a later saddle. The path itself starts 0.12 eV above the latter, and no barrier between those two was calculated.", "eV": {"r²SCAN+rVV10": 1.89, "CCSD(T) on a cluster": 2.07, "HSE06-D3(BJ)": 1.95, "rev-vdW-DF2": 1.89, "RPBE": 2.05, "ωB97M-V": 2.0}, "agreement": "The slab's 4 methods with dispersion span 0.11 eV, or 6% of r²SCAN+rVV10's value.", "zero_point_term_to_add_eV": {"r²SCAN+rVV10": -0.09}}, {"quantity": "saddle's energy from the gas", "definition": "The energy of saddle 2 less that of the reactants apart. It's negative where the saddle lies below the gas's level.", "eV": {"r²SCAN+rVV10": 1.36, "CCSD(T) on a cluster": 1.52, "HSE06-D3(BJ)": 1.33, "rev-vdW-DF2": 1.4, "RPBE": 2.18, "ωB97M-V": 1.45}, "agreement": "The slab's 4 methods with dispersion agree on the sign, and span 0.12 eV, or 9% of r²SCAN+rVV10's value. RPBE, without dispersion, has the same sign as r²SCAN+rVV10.", "zero_point_term_to_add_eV": {"r²SCAN+rVV10": -0.06}}, {"quantity": "reverse barrier", "definition": "The energy of saddle 2 less that of the path's end. It's the largest such rise on the way back from the path's end.", "eV": {"r²SCAN+rVV10": 2.98, "CCSD(T) on a cluster": 3.2, "HSE06-D3(BJ)": 3.0, "rev-vdW-DF2": 2.91, "RPBE": 3.22, "ωB97M-V": 3.09}, "agreement": "The slab's 4 methods with dispersion span 0.18 eV, or 6% of r²SCAN+rVV10's value.", "zero_point_term_to_add_eV": {"r²SCAN+rVV10": -0.07}}, {"quantity": "largest rise", "definition": "Each method's own largest rise from one state to a later one, between the reactants and the products, among the states that it calculated. In r²SCAN+rVV10 it's from the adsorbed complex to saddle 2.", "eV": {"r²SCAN+rVV10": 1.89, "CCSD(T) on a cluster": 2.07, "HSE06-D3(BJ)": 1.95, "rev-vdW-DF2": 1.89, "RPBE": 2.18, "ωB97M-V": 2.0}, "agreement": "The slab's 4 methods with dispersion span 0.11 eV, or 6% of r²SCAN+rVV10's value.", "zero_point_term_to_add_eV": {"r²SCAN+rVV10": -0.09}}, {"quantity": "adsorption energy", "definition": "The energy of the adsorbed complex less that of the reactants apart. It's negative where the gas binds, before it reacts. Only places near the reacting sites were searched.", "eV": {"r²SCAN+rVV10": -0.54, "CCSD(T) on a cluster": -0.54, "HSE06-D3(BJ)": -0.61, "rev-vdW-DF2": -0.49, "RPBE": 0.14, "ωB97M-V": -0.55}, "agreement": "The slab's 4 methods with dispersion agree on the sign, and span 0.12 eV, or 22% of r²SCAN+rVV10's value. RPBE, without dispersion, has the opposite sign to r²SCAN+rVV10.", "zero_point_term_to_add_eV": {"r²SCAN+rVV10": 0.03}}, {"quantity": "reaction energy", "definition": "The energy of the products apart less that of the reactants apart. It's negative where the step releases energy. The surface after was relaxed from this path's end, and may not be in its lowest form.", "eV": {"r²SCAN+rVV10": -1.52, "CCSD(T) on a cluster": -1.56, "HSE06-D3(BJ)": -1.54, "rev-vdW-DF2": -1.41, "RPBE": -1.08, "ωB97M-V": -1.52}, "agreement": "The slab's 4 methods with dispersion agree on the sign, and span 0.13 eV, or 9% of r²SCAN+rVV10's value. RPBE, without dispersion, has the same sign as r²SCAN+rVV10.", "zero_point_term_to_add_eV": {"r²SCAN+rVV10": -0.02}}, {"quantity": "reaction energy to the lowest product found", "definition": "The same equation's energy, to the lowest product of a separate search over sites and conformers, which a learned potential proposed and DFT relaxed. No path to that product was calculated. This case's series take this value. Its route or site, before it relaxed: at an OH bonded to one Si, with that group's own hydrogen. In it O98 is bonded to Si74 and Si113; Si113 is bonded to O98, C114, C122 and Cl126.", "eV": {"r²SCAN+rVV10": -1.64, "HSE06-D3(BJ)": -1.69, "rev-vdW-DF2": -1.55, "RPBE": -1.1, "ωB97M-V": -1.64}, "agreement": "The slab's 4 methods with dispersion agree on the sign, and span 0.14 eV, or 9% of r²SCAN+rVV10's value. RPBE, without dispersion, has the same sign as r²SCAN+rVV10."}, {"quantity": "reaction energy before anything leaves", "definition": "The energy of the path's end less that of the reactants apart.", "eV": {"r²SCAN+rVV10": -1.63, "CCSD(T) on a cluster": -1.68, "HSE06-D3(BJ)": -1.67, "rev-vdW-DF2": -1.51, "RPBE": -1.03, "ωB97M-V": -1.63}, "agreement": "The slab's 4 methods with dispersion agree on the sign, and span 0.16 eV, or 10% of r²SCAN+rVV10's value. RPBE, without dispersion, has the same sign as r²SCAN+rVV10.", "zero_point_term_to_add_eV": {"r²SCAN+rVV10": 0.01}}, {"quantity": "desorption energy of what leaves", "definition": "The energy of the products apart less that of the path's end. It includes the surface's relaxation afterwards, and no barrier to it was searched for.", "eV": {"r²SCAN+rVV10": 0.11, "CCSD(T) on a cluster": 0.11, "HSE06-D3(BJ)": 0.13, "rev-vdW-DF2": 0.1, "RPBE": -0.04, "ωB97M-V": 0.11}, "agreement": "The slab's 4 methods with dispersion agree on the sign, and span 0.03 eV, or 27% of r²SCAN+rVV10's value. RPBE, without dispersion, has the opposite sign to r²SCAN+rVV10.", "zero_point_term_to_add_eV": {"r²SCAN+rVV10": -0.03}}], "rate_constants": {"about": "log₁₀ of rates in s⁻¹ over one saddle at one site, by harmonic transition-state theory. Each takes its method's energies, and r²SCAN+rVV10's quantum vibrations of the atoms that the zero-point terms cover, with those under 50 cm⁻¹ raised to that. The spread is that of the methods with dispersion. It isn't the whole error, since tunnelling, other paths, anharmonic motion and the other atoms' entropy are left out. None is given where a barrier is too low for the theory, or from a molecule that the method binds by under 3kT. They haven't been checked against measurements, and aren't rates of growth or etching.", "tables": [{"of": "From the gas over saddle 2. It's for a free site and an ideal gas at 1 Torr, and holds while adsorbed molecules mostly desorb again. None is given where they would mostly fill the site.", "rates": [{"celsius": 100, "log10_per_second": {"r²SCAN+rVV10": -17.6, "CCSD(T) on a cluster": -19.8, "HSE06-D3(BJ)": -17.2, "rev-vdW-DF2": -18.2, "RPBE": -28.8, "ωB97M-V": -18.9}, "spread_in_decades": 2.6}, {"celsius": 200, "log10_per_second": {"r²SCAN+rVV10": -13.8, "CCSD(T) on a cluster": -15.5, "HSE06-D3(BJ)": -13.5, "rev-vdW-DF2": -14.2, "RPBE": -22.6, "ωB97M-V": -14.8}, "spread_in_decades": 2.0}, {"celsius": 300, "log10_per_second": {"r²SCAN+rVV10": -11.3, "CCSD(T) on a cluster": -12.7, "HSE06-D3(BJ)": -11.1, "rev-vdW-DF2": -11.7, "RPBE": -18.6, "ωB97M-V": -12.1}, "spread_in_decades": 1.6}, {"celsius": 400, "log10_per_second": {"r²SCAN+rVV10": -9.5, "CCSD(T) on a cluster": -10.7, "HSE06-D3(BJ)": -9.3, "rev-vdW-DF2": -9.8, "RPBE": -15.7, "ωB97M-V": -10.2}, "spread_in_decades": 1.4}]}, {"of": "From the adsorbed complex over saddle 2. The molecule can desorb instead, so this doesn't rank gases by how readily they react.", "rates": [{"celsius": 100, "log10_per_second": {"r²SCAN+rVV10": -12.4, "CCSD(T) on a cluster": -14.7, "HSE06-D3(BJ)": -13.1, "rev-vdW-DF2": -12.4, "RPBE": null, "ωB97M-V": -13.8}, "spread_in_decades": 2.3}, {"celsius": 200, "log10_per_second": {"r²SCAN+rVV10": -7.3, "CCSD(T) on a cluster": -9.1, "HSE06-D3(BJ)": -7.8, "rev-vdW-DF2": -7.2, "RPBE": null, "ωB97M-V": -8.4}, "spread_in_decades": 1.9}, {"celsius": 300, "log10_per_second": {"r²SCAN+rVV10": -3.9, "CCSD(T) on a cluster": -5.4, "HSE06-D3(BJ)": -4.4, "rev-vdW-DF2": -3.9, "RPBE": null, "ωB97M-V": -4.9}, "spread_in_decades": 1.5}, {"celsius": 400, "log10_per_second": {"r²SCAN+rVV10": -1.6, "CCSD(T) on a cluster": -2.9, "HSE06-D3(BJ)": -2.0, "rev-vdW-DF2": -1.6, "RPBE": null, "ωB97M-V": -2.4}, "spread_in_decades": 1.3}]}]}, "states": {"about": "All of these are r²SCAN+rVV10's, unless a key names another method. An atom's number is its place in the cell, and a bonded neighbour is any atom within about 1.3 times the sum of the covalent radii, which at a saddle can be a mere contact. Energies count from the surface before the step, with any arriving gas far away. An imaginary wavenumber is from DFT's curvature along a direction that the optimiser's model gave, so its size is a lower limit. Stiff vibrations are the harmonic ones above 1300 cm⁻¹, of the atoms around the reacting bonds alone. A slab's gap and edges are those of the whole thin slab at its k-points, surface states and underside included, so they aren't the material's own. Where a molecule has no bound empty level, its LUMO is a state of its box. The dipole is the whole cell's, and is positive where its positive end is on top.", "in_order": [{"state": "the surface before the step", "is": "a minimum", "lengths_Å": {"O105–H109": 0.96}, "stiff_vibrations_per_cm": [3799], "bonded_neighbours_Å": {"O105": "H109 0.96, Si81 1.63", "H109": "O105 0.96"}, "bader_charges_e": {"O105": -1.45, "H109": 0.62}, "gap_eV": {"r²SCAN+rVV10": 6.72, "HSE06-D3(BJ)": 7.77}, "band_edges_from_the_vacuum_eV": {"r²SCAN+rVV10": {"highest_filled": -8.31, "lowest_empty": -1.59}, "HSE06-D3(BJ)": {"highest_filled": -9.17, "lowest_empty": -1.4}}, "dipole_e_Å": -0.08}, {"state": "the arriving gas", "is": "a molecule of SiC₃H₉Cl", "lengths_Å": {"Si113–C114": 1.86}, "bonded_neighbours_Å": {"Si113": "C122 1.86, C118 1.86, C114 1.86, Cl126 2.08", "C114": "H116 1.09, H117 1.09, H115 1.09, Si113 1.86"}, "bader_charges_e": {"Si113": 2.96, "C114": -0.75}, "homo_lumo_gap_eV": {"r²SCAN+rVV10": 7.09, "HSE06-D3(BJ)": 7.36}}, {"state": "the adsorbed complex", "is": "a minimum off the path, the lowest that was found with the gas whole, which may lie at another site", "energy_eV": -0.54, "lengths_Å": {"Si113–C114": 1.86, "Cl126–H103": 2.2, "Cl126–O99": 3.16}, "bonded_neighbours_Å": {"O99": "H103 0.97, Si75 1.62", "H103": "O99 0.97", "Si113": "C118 1.85, C114 1.86, C122 1.86, Cl126 2.12", "C114": "H117 1.09, H116 1.09, H115 1.09, Si113 1.86", "Cl126": "Si113 2.12"}, "bader_charges_e": {"O99": -1.48, "H103": 0.62, "Si113": 2.94, "C114": -0.76, "Cl126": -0.79, "sum over the atoms from the gas": 0.04}, "gap_eV": {"r²SCAN+rVV10": 6.27, "HSE06-D3(BJ)": 7.06}, "dipole_e_Å": 0.15}, {"state": "the path's start", "is": "a minimum", "energy_eV": -0.42, "lengths_Å": {"H109–C114": 3.0, "Si113–O105": 4.15, "O105–H109": 0.96, "Si113–C114": 1.85}}, {"state": "saddle 1", "is": "a saddle", "energy_eV": 0.81, "lengths_Å": {"H109–C114": 2.32, "Si113–O105": 2.07, "O105–H109": 0.97, "Si113–C114": 1.91}, "angles_deg": {"O105–H109–C114": 95, "Si113–C114–H109": 74, "H109–O105–Si113": 109, "C114–Si113–O105": 81}, "imaginary_wavenumber_per_cm": 85, "bonded_neighbours_Å": {"O105": "H109 0.97, Si81 1.68, Si113 2.07", "H109": "O105 0.97", "Si113": "C122 1.86, C118 1.88, C114 1.91, O105 2.07, Cl126 2.35", "C114": "H116 1.09, H117 1.09, H115 1.09, Si113 1.91"}, "bader_charges_e": {"O105": -1.49, "H109": 0.64, "Si113": 2.93, "C114": -0.7}, "gap_eV": {"r²SCAN+rVV10": 5.05, "HSE06-D3(BJ)": 5.79}, "dipole_e_Å": 0.02}, {"state": "intermediate 1", "is": "a minimum", "energy_eV": 0.66, "lengths_Å": {"H109–C114": 2.68, "Si113–O105": 1.79, "O105–H109": 0.99, "Si113–C114": 1.86}, "other_bonds_since_the_reactants": "Si81–Cl126 formed, and Si113–Cl126 parted"}, {"state": "saddle 2", "is": "a saddle", "energy_eV": 1.36, "lengths_Å": {"H109–C114": 1.52, "Si113–O105": 1.81, "O105–H109": 1.11, "Si113–C114": 2.12}, "angles_deg": {"O105–H109–C114": 145, "Si113–C114–H109": 59, "H109–O105–Si113": 76, "C114–Si113–O105": 79}, "imaginary_wavenumber_per_cm": 1016, "bonded_neighbours_Å": {"O105": "H109 1.11, Si81 1.66, Si113 1.81", "H109": "O105 1.11, Si113 1.88", "Si113": "O105 1.81, C122 1.86, C118 1.86, C114 2.12, H109 1.88, Cl126 2.29", "C114": "H116 1.09, H117 1.09, H115 1.10, Si113 2.12"}, "bader_charges_e": {"O105": -1.57, "H109": 0.57, "Si113": 2.96, "C114": -0.65}, "gap_eV": {"r²SCAN+rVV10": 5.27, "HSE06-D3(BJ)": 5.99}, "dipole_e_Å": 0.13}, {"state": "the path's end", "is": "a minimum", "energy_eV": -1.63, "lengths_Å": {"H109–C114": 1.09, "Si113–O105": 1.62, "O105–H109": 4.65, "Si113–C114": 4.81}, "bonded_neighbours_Å": {"O105": "Si81 1.60, Si113 1.62", "H109": "C114 1.09", "Si113": "O105 1.62, C118 1.84, C122 1.85, Cl126 2.09", "C114": "H115 1.09, H117 1.09, H116 1.09, H109 1.09"}, "bader_charges_e": {"O105": -1.69, "H109": 0.0, "Si113": 3.07, "C114": 0.0}, "gap_eV": {"r²SCAN+rVV10": 6.18, "HSE06-D3(BJ)": 6.96}, "dipole_e_Å": 0.22}, {"state": "the surface after the step", "is": "a minimum", "lengths_Å": {"Si113–O105": 1.62}, "bonded_neighbours_Å": {"O105": "Si81 1.60, Si113 1.62", "Si113": "O105 1.62, C118 1.84, C122 1.85, Cl126 2.09"}, "bader_charges_e": {"O105": -1.69, "Si113": 3.07}, "gap_eV": {"r²SCAN+rVV10": 6.19, "HSE06-D3(BJ)": 6.97}, "band_edges_from_the_vacuum_eV": {"r²SCAN+rVV10": {"highest_filled": -7.46, "lowest_empty": -1.27}, "HSE06-D3(BJ)": {"highest_filled": -8.11, "lowest_empty": -1.14}}, "dipole_e_Å": 0.21}, {"state": "the leaving gas", "is": "a molecule of CH₄", "lengths_Å": {"H109–C114": 1.09}, "bonded_neighbours_Å": {"H109": "C114 1.09", "C114": "H117 1.09, H109 1.09, H116 1.09, H115 1.09"}, "bader_charges_e": {"H109": -0.01, "C114": 0.02}, "homo_lumo_gap_eV": {"r²SCAN+rVV10": 9.74, "HSE06-D3(BJ)": 10.18}}]}, "structures": {"about": "Positions in Å of the reacting groups and the atoms that hold them, with the vacuum along +z. The slab is periodic in its plane, so two bonded atoms may be printed a cell apart. The minima and saddles are r²SCAN+rVV10's.", "the path's start": "Si81 5.06 12.24 12.78; O105 4.93 11.51 14.22; H109 4.86 10.55 14.23; Si113 2.11 10.68 17.15; C114 3.05 9.34 16.27; H115 2.93 9.43 15.19; H116 4.11 9.41 16.51; H117 2.70 8.35 16.57; C118 2.08 10.44 18.99; H119 1.65 9.46 19.26; H120 3.09 10.48 19.40; H121 1.48 11.21 19.48; C122 2.69 12.38 16.68; H123 2.82 12.44 15.60; H124 1.99 13.15 17.01; H125 3.66 12.58 17.13; Cl126 0.10 10.51 16.51", "saddle 1": "Si81 5.07 12.28 12.77; O105 4.92 11.48 14.23; H109 5.01 10.51 14.16; Si113 5.05 12.01 16.23; C114 5.55 10.18 16.40; H115 6.44 9.92 15.81; H116 5.81 10.02 17.45; H117 4.75 9.47 16.16; C118 3.66 12.06 17.49; H119 2.72 11.79 17.00; H120 3.84 11.35 18.30; H121 3.53 13.06 17.90; C122 6.66 12.90 16.55; H123 7.21 13.00 15.62; H124 6.49 13.90 16.95; H125 7.28 12.33 17.25; Cl126 4.13 13.93 15.24", "saddle 2": "Si81 5.09 12.35 12.76; O105 4.90 11.69 14.27; H109 5.42 10.85 14.78; Si113 5.03 12.22 16.00; C114 5.88 10.28 16.11; H115 6.81 9.99 15.61; H116 6.17 10.43 17.15; H117 5.19 9.43 16.11; C118 3.63 11.80 17.15; H119 2.74 11.60 16.54; H120 3.82 10.93 17.77; H121 3.39 12.66 17.78; C122 6.59 13.12 16.46; H123 7.03 13.54 15.55; H124 6.35 13.96 17.11; H125 7.33 12.48 16.93; Cl126 4.01 14.17 15.36", "the path's end": "Si81 5.08 12.32 12.77; O105 4.90 11.59 14.19; H109 7.13 8.19 16.44; Si113 4.57 11.63 15.78; C114 6.59 7.44 17.01; H115 7.29 6.72 17.41; H116 6.06 7.92 17.83; H117 5.87 6.93 16.37; C118 3.66 10.10 16.25; H119 2.78 9.97 15.62; H120 4.30 9.22 16.10; H121 3.35 10.13 17.30; C122 6.12 11.92 16.73; H123 6.61 12.84 16.40; H124 5.93 12.00 17.80; H125 6.82 11.09 16.56; Cl126 3.32 13.27 16.12"}, "notes_on_the_results": {"doubts": ["By intermediate 1, Si81–Cl126 formed, and Si113–Cl126 parted too. The equation doesn't show that, and the energies include it.", "Another proposed path, which might be lower, came to nothing in DFT. It reacted in another way first."]}, "run_times": ["search for the step's paths with the learned potential PET-MAD and D3(BJ) (126 atoms): 4,501 s on 16 vCPUs (Intel Xeon).", "first guesses at the step's saddles with the learned potential PET-MAD and D3(BJ) (126 atoms): 257 s on 16 vCPUs (Intel Xeon).", "searches for saddles and their ends with a learned potential, and not DFT, 3 runs (126 atoms): 42 to 333 s each on one shared H100.", "turning groups about their bonds, with no energies: 2 s on 4 vCPUs (AMD EPYC).", "relaxations with a learned potential, and not DFT, 2 runs (121 to 126 atoms): 34 to 48 s each on one shared H100.", "checks of the proposed structures with the learned potential PET-MAD and D3(BJ), 2 runs (126 atoms): 46 to 1,149 s each on 8 vCPUs (Intel Xeon).", "r²SCAN+rVV10 relaxation in our DFT code, with the learned potential PET-MAD choosing the steps, 10 runs (112 to 126 atoms): 40 to 73 s each on 16 vCPUs (AMD EPYC, Intel Xeon).", "r²SCAN+rVV10 single point in our DFT code, with a search for lower electronic states, 15 runs (112 to 126 atoms): 43 to 104 s each on 16 vCPUs (AMD EPYC, Intel Xeon).", "r²SCAN+rVV10 relaxation of a molecule in our DFT code, with the learned potential PET-MAD choosing the steps, 3 runs (5 to 14 atoms): 17 to 33 s each on 8 vCPUs (AMD EPYC, Intel Xeon).", "r²SCAN+rVV10 single point of a molecule in our DFT code, with a search for lower electronic states, 3 runs (5 to 14 atoms): 21 to 36 s each on 8 vCPUs (AMD EPYC, Intel Xeon).", "r²SCAN+rVV10 search for saddles and their ends in our DFT code, with the learned potential PET-MAD choosing the steps, 3 runs (126 atoms): 441 to 2,911 s each on 16 vCPUs (AMD EPYC).", "search for the lowest product with the learned potential PET-MAD and D3(BJ) (126 atoms): 664 s on 16 vCPUs (AMD EPYC).", "rev-vdW-DF2 single point in our DFT code, with a search for lower electronic states, 2 runs (112 to 121 atoms): 34 to 52 s each on 16 vCPUs (AMD EPYC).", "RPBE single point in our DFT code, with a search for lower electronic states, 2 runs (112 to 121 atoms): 29 to 60 s each on 16 vCPUs (AMD EPYC, Intel Xeon).", "HSE06-D3(BJ) single point in our DFT code, with a search for lower electronic states, 2 runs (112 to 121 atoms): 15 to 18 s each on one H200.", "ωB97M-V single point in our DFT code, with a search for lower electronic states, 2 runs (112 to 121 atoms): 29 to 30 s each on one H200.", "rev-vdW-DF2 single point of a molecule in our DFT code, with a search for lower electronic states, 2 runs (5 to 14 atoms): 16 to 24 s each on 8 vCPUs (AMD EPYC).", "RPBE single point of a molecule in our DFT code, with a search for lower electronic states, 2 runs (5 to 14 atoms): 8 to 12 s each on 8 vCPUs (AMD EPYC).", "HSE06-D3(BJ) single point of a molecule in our DFT code, with a search for lower electronic states, 2 runs (5 to 14 atoms): 18 to 30 s each on 8 vCPUs (AMD EPYC).", "ωB97M-V single point of a molecule in our DFT code, with a search for lower electronic states, 2 runs (5 to 14 atoms): 68 to 75 s each on 8 vCPUs (AMD EPYC, Intel Xeon).", "rev-vdW-DF2 single points on 5 structures in our DFT code, with a search for lower electronic states (126 atoms): 320 s on 16 vCPUs (AMD EPYC).", "RPBE single points on 5 structures in our DFT code, with a search for lower electronic states (126 atoms): 183 s on 16 vCPUs (AMD EPYC).", "HSE06-D3(BJ) single points on 5 structures in our DFT code, with a search for lower electronic states (126 atoms): 96 s on one H200.", "ωB97M-V single points on 5 structures in our DFT code, with a search for lower electronic states (126 atoms): 131 s on one H200.", "r²SCAN+rVV10 force constants by finite differences in our DFT code, 6 runs (112 to 126 atoms): 117 to 1,228 s each on 16 vCPUs (AMD EPYC).", "r²SCAN+rVV10 force constants by finite differences in our DFT code, 2 runs (5 to 14 atoms): 74 to 308 s each on 8 vCPUs (AMD EPYC).", "single points of a molecule or a capped cluster in HSE06-D3(BJ), ωB97M-V, r²SCAN+rVV10, in a triple-zeta basis, in our DFT code, 8 runs (5 to 20 atoms): 5 to 17 s each on 8 vCPUs (AMD EPYC).", "CCSD(T) of a molecule or a capped cluster in a triple-zeta basis, with MP2 in a quadruple-zeta one, in our DFT code, 3 runs (5 to 14 atoms): 7 to 58 s each on 8 vCPUs (AMD EPYC).", "CCSD(T) of a molecule or a capped cluster in a triple-zeta basis, with MP2 in a quadruple-zeta one, in our DFT code, 5 runs (15 to 20 atoms): 66 to 98 s each on 16 vCPUs (AMD EPYC, Intel Xeon)."]}